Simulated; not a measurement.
{"formula": "ZnInGaO4", "space_group": "R3m", "property": "core-level binding energy in X-ray photoemission", "of": {"line": "Ga 2p3/2"}, "method": {"name": "HSE06 without the valence electrons' spin–orbit coupling, with a core electron taken out of one atom in a supercell of 63 atoms, and the valence electrons relaxed (ΔSCF)", "program": "dft", "known_error": "In our tests without moments, this calculation in HSE06 put 15 measured lines of elements past Ti too low by 0.4 to 2.8 eV, so only differences between one element's crystals should be set against measurements."}, "notes": ["The hole leaves the supercell charged. The DFT code adds 0.56 eV for its periodic images, with the electrons' permittivity of 4.1 that it gives in r²SCAN.", "Counted from the valence band's top, an energy tells as much of that top as of the atom's charge, and a spectrum that is counted from the Fermi level would lie higher.", "The energies are the calculation's own, with no measured line to set their scale. In the supercell, the DFT code's search for a lower state of the electrons was off. Satellites, vibrations and surfaces are left out.", "The remaining notes are on the crystal's structure and ground state.", "The gap of an oxide of Zn, Cd, In or tetravalent Sn in r²SCAN is often half the real one."], "values": {"binding_energy_from_the_valence_band_top_eV": 1112.28, "counted_from": "the valence band's top"}, "structure": {"cell": {"a": 3.311, "c": 25.764}, "sites": [["Zn", "3a", 0, 0, 0], ["In", "3a", 0, 0, 0.2157], ["Ga", "3a", 0, 0, 0.4316], ["O", "3a", 0, 0, 0.0977], ["O", "3a", 0, 0, 0.3553], ["O", "3a", 0, 0, 0.5074], ["O", "3a", 0, 0, 0.9235]], "relaxed_in": "r²SCAN", "starting_structure": "a calculated one from the Materials Project"}, "ground_state": {"method": "r²SCAN", "program": "dft", "energy_above_hull_meV_per_atom": 22, "magnetic_order": "none"}, "notes_on_the_results": {"notes": ["The same calculation in plain r²SCAN gives 1118.64 eV. Part of that difference is the core's own, and alike in all of the element's crystals."]}, "run_times": {"this_property": ["HSE06 single point (7 atoms, 100 k-points): 11 s on 16 vCPUs (AMD EPYC).", "r²SCAN DFPT permittivity and Born charges with their ground state (7 atoms, 338 k-points, further k-points of its own for the field's response): 18 s on 16 vCPUs (AMD EPYC).", "pydefect, image-charge correction: 2 s on 4 vCPUs (AMD EPYC).", "HSE06 ΔSCF core-level binding energy from a ground state and a spin-polarised core-hole run (63 atoms, 15 k-points): 17 min on 32 vCPUs (AMD EPYC).", "r²SCAN single point (7 atoms, 135 k-points): 6 s on 4 vCPUs (AMD EPYC).", "r²SCAN ΔSCF core-level binding energy from a ground state and a spin-polarised core-hole run (63 atoms, 15 k-points): 94 s on 16 vCPUs (AMD EPYC).", "Together these used 9.5 vCPU-hours."]}}